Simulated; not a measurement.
{"conductor": "Co (hcp)", "space_group": "P6_3/mmc (194)", "shape": "a free-standing (0001) film", "atoms_in_the_bare_cut's_repeat": "Co4", "cover_on_the_upper_face": "H", "nominal_thickness_nm_at_PBEsol's_lattice": 0.79, "series": ["The (0001) films of Co (hcp), with H on the upper face", "Covers on the 0.79 nm (0001) film of Co (hcp)"], "about": "The ballistic conductance counts the channels that are open along the current, with the atoms at rest. It's the most that this perfect periodic structure could pass, with ideal contacts, and isn't a resistivity: a real line conducts far less once it's longer than a mean free path, and roughness can scatter its surface's states most.", "method": "Plane-wave PAW DFT in VASP, in PBEsol, r²SCAN and RPBE, at 450 eV, with the datasets H and Co, about 13 Å of vacuum and no dipole correction. The structure is PBEsol's, and in r²SCAN and RPBE it's scaled evenly to that method's own bulk volume, without being relaxed again. The self-consistent run, which gives the work function, has a Gaussian smearing of 0.06 eV, and k-points that span 60 Å or more. In its fixed potential we took the bands and their slopes at 1873 k-points in PBEsol, on a mesh that is 3 times as fine near the Fermi level. Our own script then continued each level linearly across its cell of that mesh, found the chemical potential at 300 K, and averaged the number of open channels over the electrons' energies. The bulk's values are calculated likewise, along the same direction. The nominal thickness is that of a layer that holds the conductor's atoms at the bulk's mean volume for an atom. The adsorption energy is over the bare film and half of a molecule of H2, at 0 K and with no zero-point energy, so a negative one binds. 1 fΩ m² is 10⁻¹⁵ Ω m², and one quantum is 77.5 µS.", "structure_found_by": "It's a flat cut through the crystal. It keeps PBEsol's bulk lattice along its plane, in the shortest repeat. PBEsol relaxed all its atoms, both as cut and from a shaken start with no symmetry. The shaken one ended no lower, to within 4 meV, so PBEsol then relaxed the other. Longer repeats and other packings weren't searched, so it needn't be the lowest form, and a real film might reconstruct or break up. One H atom in each 2 of those repeats was then set on the upper face at 6 places in turn, and the whole film was shaken and relaxed in PBEsol. Those ended up to 0.03 eV apart, and PBEsol relaxed the lowest, in any symmetry that it nearly had and that cost it no energy. It did the same for the next that was over 0.02 eV higher, and this is the lower of the two. Other coverages, other orders and starts beneath the face weren't tried. The cover has one atom in every 2 repeats of the bare film, or 9.6 per nm². It's perfectly ordered, so it changes the bands but scatters nothing. Its atoms lie 2.5 Å apart, in rows that are 4.3 Å apart and run at 60° to [11-20] and 30° to [1-100]. PBEsol's relaxation has 0.1 eV of smearing, and k-points that span 40 Å or more. With those it also tried a start with parallel moments and one with mixed signs. As in the bulk, it was relaxed with moments, and the lowest state was kept. The other methods start from its moments. Each method's final run also started from larger moments, whose state is taken, with no further relaxation, if it's over 3 meV lower. Another magnetic order may be lower still. The bare film, with which it's compared, is magnetic.", "tests": "Our sums gave free electrons' exact conductance within 1% in one, two and three dimensions, but they can miscount at a node or a small gap, usually upwards, unless the mesh there is very fine. Several metals' bulk conductances are within about 1% of those that a second code, our DFT code, gave by another method, and CoSi's and CuAl2's within 3%. A finer mesh moved most tested bulks' by at most about 1%. In seven films, of Cu, Ru, Mo, NiAl, MoP, CoSi and NbAs, a cutoff of 600 eV, 5 Å more vacuum, denser k-points or a finer mesh for the bands moved r²SCAN's conductance by at most 1.1%, its excess energy by 0.4% and its work function by 0.03 eV (0.7%). ", "lab_check": "The conductance hasn't been checked against measurements. The work functions missed our check, on 24 clean faces of ten elements, in films of 1.5 nm or more, against Derry, Kern and Worth's recommended values (as arXiv:1902.07811 quotes them). On average r²SCAN's were 0.28 eV (5.9%) off, PBEsol's 0.20 eV (4.2%) and RPBE's 0.41 eV (8.7%), mostly too low, where our mark was 5%. Their changes between faces were 38 to 43% off, against a mark of 35%, though about 89% had the right sign.", "doubts": ["Some of these results are doubtful; see the notes after them."], "results": {"PBEsol": {"ballistic_conductance_along": {"[11-20]": {"in_quanta_of_2e2_over_h_per_nm_of_width": 10.7, "per_area_of_the_cross_section_per_fOhm_m2": 1.04, "the_bulk's_per_fOhm_m2": 1.12, "over_the_bulk's": 0.934, "over_the_bare_film's": 0.842, "quanta_with_the_chemical_potential_shifted_by_eV": {"-0.2": 9.16, "-0.1": 9.78, "+0.1": 11.7, "+0.2": 12.8}, "percent_in_the_up_spin": 43, "conductivity_over_the_bulk's_if_all_states_had_one_lifetime": 0.797}, "[1-100]": {"in_quanta_of_2e2_over_h_per_nm_of_width": 12.2, "per_area_of_the_cross_section_per_fOhm_m2": 1.19, "the_bulk's_per_fOhm_m2": 1.09, "over_the_bulk's": 1.1, "over_the_bare_film's": 0.989, "quanta_with_the_chemical_potential_shifted_by_eV": {"-0.2": 10.5, "-0.1": 11.4, "+0.1": 12.9, "+0.2": 14.1}, "percent_in_the_up_spin": 44, "conductivity_over_the_bulk's_if_all_states_had_one_lifetime": 1.02}}, "density_of_states_at_the_chemical_potential_per_eV_and_atom_of_the_conductor": 1.17, "the_bulk's_density_of_states": 0.832, "mean_of_the_two_faces'_work_functions_eV": 5.08, "adsorption_energy_eV_per_atom": -0.71, "moments_in_the_atoms'_spheres_muB": {"least": -0.02, "most": 1.71, "sum": 12.86}}, "r²SCAN": {"lengths_scaled_by": 1.0093, "ballistic_conductance_along": {"[11-20]": {"in_quanta_of_2e2_over_h_per_nm_of_width": 7.59, "per_area_of_the_cross_section_per_fOhm_m2": 0.736, "the_bulk's_per_fOhm_m2": 1.06, "over_the_bulk's": 0.693, "over_the_bare_film's": 0.709, "quanta_with_the_chemical_potential_shifted_by_eV": {"-0.2": 8.59, "-0.1": 8.01, "+0.1": 8.2, "+0.2": 9.66}, "percent_in_the_up_spin": 52, "conductivity_over_the_bulk's_if_all_states_had_one_lifetime": 0.64}, "[1-100]": {"in_quanta_of_2e2_over_h_per_nm_of_width": 9.18, "per_area_of_the_cross_section_per_fOhm_m2": 0.889, "the_bulk's_per_fOhm_m2": 1.03, "over_the_bulk's": 0.864, "over_the_bare_film's": 0.887, "quanta_with_the_chemical_potential_shifted_by_eV": {"-0.2": 9.68, "-0.1": 9.31, "+0.1": 10.0, "+0.2": 11.3}, "percent_in_the_up_spin": 53, "conductivity_over_the_bulk's_if_all_states_had_one_lifetime": 0.87}}, "density_of_states_at_the_chemical_potential_per_eV_and_atom_of_the_conductor": 0.434, "the_bulk's_density_of_states": 0.786, "mean_of_the_two_faces'_work_functions_eV": 4.92, "adsorption_energy_eV_per_atom": -0.51, "moments_in_the_atoms'_spheres_muB": {"least": -0.01, "most": 1.94, "sum": 14.84}}, "RPBE": {"lengths_scaled_by": 1.0247, "ballistic_conductance_along": {"[11-20]": {"in_quanta_of_2e2_over_h_per_nm_of_width": 9.99, "per_area_of_the_cross_section_per_fOhm_m2": 0.954, "the_bulk's_per_fOhm_m2": 1.07, "over_the_bulk's": 0.895, "over_the_bare_film's": 0.855, "quanta_with_the_chemical_potential_shifted_by_eV": {"-0.2": 9.2, "-0.1": 9.07, "+0.1": 10.8, "+0.2": 11.5}, "percent_in_the_up_spin": 46, "conductivity_over_the_bulk's_if_all_states_had_one_lifetime": 0.755}, "[1-100]": {"in_quanta_of_2e2_over_h_per_nm_of_width": 11.5, "per_area_of_the_cross_section_per_fOhm_m2": 1.1, "the_bulk's_per_fOhm_m2": 1.04, "over_the_bulk's": 1.06, "over_the_bare_film's": 1.02, "quanta_with_the_chemical_potential_shifted_by_eV": {"-0.2": 10.4, "-0.1": 10.4, "+0.1": 12.1, "+0.2": 13.1}, "percent_in_the_up_spin": 46, "conductivity_over_the_bulk's_if_all_states_had_one_lifetime": 0.977}}, "density_of_states_at_the_chemical_potential_per_eV_and_atom_of_the_conductor": 1.11, "the_bulk's_density_of_states": 0.903, "mean_of_the_two_faces'_work_functions_eV": 4.75, "adsorption_energy_eV_per_atom": -0.33, "moments_in_the_atoms'_spheres_muB": {"least": -0.01, "most": 1.77, "sum": 13.62}}}, "agreement_on_the_conductance_per_area": {"[11-20]": {"range_across_methods_as_percent_of_their_mean": 34, "it_is": "below the bulk's in every method"}, "[1-100]": {"range_across_methods_as_percent_of_their_mean": 28, "it_is": "above the bulk's in some methods, and below it in others"}}, "inside_the_film": {"about": "In PBEsol. The shares of the conductance along [11-20] weigh each state by its projections on the atoms' spheres, which favour d orbitals.", "layers": 4, "spacings_of_the_top_layers_in_the_bulk_and_here_A": [[1.981, 1.933], [1.981, 2.025], [1.981, 1.921]], "the_cover": {"atoms_per_nm2": 9.6, "height_over_the_conductor's_highest_atom_A": 0.94, "bonds_within_1.25_times_its_shortest_A": {"Co": [1.69, 1.69, 1.76]}, "percent_of_the_conductance": 0.5}, "percent_of_the_conductance_by_layer_from_the_top": [["Co2", 28.7], ["Co2", 23.8], ["Co2", 21.7], ["Co2", 25.3]]}, "structure_in_PBEsol": {"repeat_A": [[3.681, 2.1252, 0.0], [-1.227, 2.1252, 0.0]], "currents'_directions": {"[11-20]": [1.0, 0.0, 0.0], "[1-100]": [0.0, -1.0, 0.0]}, "atoms_A": [["Co", 2.414, 1.405, 7.501], ["Co", 1.19, 0.698, 9.418], ["Co", 2.415, 1.406, 11.443], ["Co", 1.2, 0.704, 13.365], ["Co", 3.64, 3.53, 7.496], ["Co", 2.415, 2.822, 9.422], ["Co", 3.642, 3.53, 11.447], ["Co", 2.412, 2.821, 13.391], ["H", 3.609, 2.095, 14.335]], "their_moments_muB": [1.69, 1.62, 1.57, 1.64, 1.7, 1.6, 1.65, 1.41, -0.02]}, "notes_on_the_results": {"doubts": ["Of the bare film. A start with moments didn't settle or gave no result, so a lower magnetic state may be missed."]}, "run_times": ["PBEsol relaxation of a bulk crystal, in VASP, 2 runs (2 atoms): 19 to 57 s each on 16 vCPUs (AMD EPYC).", "PBEsol bands of a bulk crystal, in VASP (2 atoms): 169 s on 16 vCPUs (AMD EPYC).", "r²SCAN relaxation of a bulk crystal, in VASP, 2 runs (2 atoms): 47 to 175 s each on 16 vCPUs (AMD EPYC).", "r²SCAN bands of a bulk crystal, in VASP (2 atoms): 511 s on 16 vCPUs (AMD EPYC).", "RPBE relaxation of a bulk crystal, in VASP, 2 runs (2 atoms): 31 to 58 s each on 16 vCPUs (AMD EPYC).", "RPBE bands of a bulk crystal, in VASP (2 atoms): 154 s on 16 vCPUs (AMD EPYC).", "PBEsol relaxation of a film, in VASP, 13 runs (4 to 9 atoms): 60 to 2,992 s each on 16 vCPUs (AMD EPYC, Intel Xeon).", "PBEsol single point of a film, in VASP, 9 runs (4 to 9 atoms): 35 to 783 s each on 16 vCPUs (AMD EPYC, Intel Xeon).", "single point or bands in VASP, with no result, 2 runs: 1,305 to 1,353 s each on 16 vCPUs (AMD EPYC, Intel Xeon).", "PBEsol bands of a film, in VASP, 2 runs (4 to 9 atoms): 594 to 3,036 s each on 16 vCPUs (AMD EPYC, Intel Xeon).", "PBEsol single point of a bulk crystal, in VASP (2 atoms): 36 s on 16 vCPUs (AMD EPYC).", "r²SCAN bands of a film, in VASP, 2 runs (4 to 9 atoms): 1,526 to 9,976 s each on 16 vCPUs (AMD EPYC).", "r²SCAN single point of a film, in VASP, 4 runs (4 to 9 atoms): 387 to 2,389 s each on 16 vCPUs (AMD EPYC).", "r²SCAN single point of a bulk crystal, in VASP (2 atoms): 75 s on 16 vCPUs (AMD EPYC).", "RPBE bands of a film, in VASP, 2 runs (4 to 9 atoms): 569 to 4,150 s each on 16 vCPUs (AMD EPYC, Intel Xeon).", "RPBE single point of a film, in VASP, 4 runs (4 to 9 atoms): 122 to 395 s each on 16 vCPUs (AMD EPYC).", "RPBE single point of a bulk crystal, in VASP (2 atoms): 36 s on 16 vCPUs (AMD EPYC).", "PBEsol relaxation of a molecule, in VASP, 2 runs (2 atoms): 6 to 11 s each on 16 vCPUs (AMD EPYC, Intel Xeon).", "PBEsol single point of a molecule, in VASP (2 atoms): 7 s on 16 vCPUs (AMD EPYC).", "r²SCAN relaxation of a molecule, in VASP, 2 runs (2 atoms): 26 to 31 s each on 16 vCPUs (AMD EPYC).", "r²SCAN single point of a molecule, in VASP (2 atoms): 12 s on 16 vCPUs (AMD EPYC).", "RPBE relaxation of a molecule, in VASP, 2 runs (2 atoms): 6 to 25 s each on 16 vCPUs (AMD EPYC).", "RPBE single point of a molecule, in VASP (2 atoms): 8 s on 16 vCPUs (AMD EPYC)."]}